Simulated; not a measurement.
{"formula": "ZnSnAsP", "space_group": "R3m", "property": "Raman spectrum", "method": {"name": "harmonic modes at Γ, from force constants, Born charges and Raman tensors by perturbation theory in r²SCAN, with Placzek's formula for a powder's areas at 532 nm and 300 K, off resonance", "program": "The DFT code, with our own scripts for the modes, their symmetries and their areas", "known_error": "In our tests on 40 insulators, half of 110 measured Raman lines were met within 1.4%, and nine in ten within 7%."}, "notes": ["Strongest means of largest area. Widths aren't calculated, and a narrow line may stand taller.", "Only a few kinds of bond are examined in naming a mode's motion, so it may also stretch others.", "Stability away from Γ wasn't calculated.", "The values leave out spin–orbit coupling."], "caution": "Some of these results are doubtful; see the notes after them.", "values": {"lines_allowed_by_symmetry": 6, "strongest_line_cm-1": null, "strongest_line_percent_of_area": null, "strongest_line_efficiency_1e-9_per_cm_per_sr": null, "total_efficiency_1e-9_per_cm_per_sr": null, "lines": [{"frequency_cm-1": 58, "symmetry": "E", "area_percent_of_strongest": null, "kinetic_energy_and_motion": "Zn 48%, Sn 21%, P 19%"}, {"frequency_cm-1": 140, "symmetry": "A1", "area_percent_of_strongest": null, "kinetic_energy_and_motion": "Zn 77%"}, {"frequency_cm-1": 215, "symmetry": "E", "area_percent_of_strongest": null, "kinetic_energy_and_motion": "As 62%, Sn 38%"}, {"frequency_cm-1": 227, "symmetry": "A1", "area_percent_of_strongest": null, "kinetic_energy_and_motion": "As 67%, Sn 25%"}, {"frequency_cm-1": 305, "symmetry": "E", "area_percent_of_strongest": null, "kinetic_energy_and_motion": "P 71%, Zn 29%; stretches Zn–P"}, {"frequency_cm-1": 331, "symmetry": "A1", "area_percent_of_strongest": null, "kinetic_energy_and_motion": "P 80%, Sn 20%; stretches Sn–P"}], "optical_modes_by_where_symmetry_allows_them": {"Raman and infrared": "3A1 + 3E"}, "mean_electronic_permittivity": null}, "structure": {"cell": {"a": 4.062, "c": 20.121}, "sites": [["Zn", "3a", 0, 0, 0], ["Sn", "3a", 0, 0, 0.4767], ["As", "3a", 0, 0, 0.8699], ["P", "3a", 0, 0, 0.3538]], "relaxed_in": "r²SCAN", "starting_structure": "a calculated one from the Alexandria database"}, "ground_state": {"method": "r²SCAN", "program": "dft", "energy_above_hull_meV_per_atom": 39, "magnetic_order": "none"}, "notes_on_the_results": {"notes": ["In r²SCAN the crystal has almost no gap, so any laser would be in resonance.", "In r²SCAN the least direct gap is only 0.24 eV, under our limit of 0.3 eV, below which the response to a field may not be converged.", "In r²SCAN the least direct gap is only 0.24 eV, under our limit of 0.7 eV, below which a response of third order depends strongly on the gap, and may not be converged. So the lines' areas, the permittivity and any longitudinal frequency are unsettled, and nothing that rests on them counts as a value.", "By the unsettled areas, the line of largest area, at 140 cm⁻¹ and of symmetry A1, has an efficiency of 88518 × 10⁻⁹ per cm and steradian, and 55% of the area of all the transverse lines. Together, they have 160951 × 10⁻⁹ per cm and steradian.", "In the vibration at 140 cm⁻¹, with the largest move of an atom taken as 0.1 Å, the first-order changes of length include +0.02 Å for Zn–P (2.38 Å long) and −0.13 Å for Zn–As (2.62 Å long).", "With a least direct gap of only 0.24 eV in r²SCAN, the Raman strengths are rough, and in our test a gap of 1.2 eV gave ZnO the wrong strongest line. They grow fast as a gap narrows, so any error in the gap shows in them, and a laser of 2.33 eV that is near the real gap, or above it, gives other strengths, by resonance.", "Polar modes are given at their transverse frequencies, with only the Raman area that is scattered within about 15 cm⁻¹ of those. Their longitudinal and oblique waves scatter at other frequencies, up to 346 cm⁻¹, and are left out of the lines, the total and the shares.", "The remaining notes are on the crystal's structure and ground state.", "In r²SCAN, a gap as narrow as this crystal's is often half the real one, or less."]}, "run_times": {"this_property": ["r²SCAN DFPT Γ-point phonons with their ground state, 2 runs (4 atoms): 15 s (500 k-points) and 29 s (1,728 k-points) on 16 vCPUs (AMD EPYC).", "r²SCAN DFPT Γ-point phonons, permittivity and Born charges with their ground state (4 atoms, 500 k-points, 5,324-point k-mesh for the density and further k-points of its own for the field's response): 70 s on 16 vCPUs (AMD EPYC).", "r²SCAN DFPT Raman tensors and χ⁽²⁾ with their ground state (4 atoms, 6×6×6 k-mesh, 11×11×11 k-mesh for the density and further k-points of its own for the field's response): 4.9 min on 16 vCPUs (AMD EPYC).", "Together these used 1.8 vCPU-hours."]}}